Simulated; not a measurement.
{"formula": "Zr6C4Sb", "space_group": "Cmcm", "property": "electric field gradients and quadrupole couplings", "method": {"name": "r²SCAN", "program": "dft", "known_error": "In our tests on 74 crystals, 83 quadrupole couplings of various elements lay typically 10% from the measured ones, and within 25% four times in five, though small ones can be far off."}, "notes": ["The gradients are for atoms at rest. Vzz is the tensor's principal value of largest size. A coupling is the size of eQVzz/h, for the isotope's tabulated quadrupole moment Q (Stone, IAEA, INDC(NDS)-0833, 2021). A site's number counts its element's sites in the structure's order.", "Spin–orbit coupling is left out, which can move the gradients at and beside Sb. In our tests it moved some heavy elements' by next to nothing, and Bi's in Bi₂Se₃ by over half."], "caution": "Some of these results are doubtful; see the notes after them.", "values": {"sites": {"Zr1": {"Vzz_1e21_V_per_m2": -4.99, "asymmetry": 0.38, "isotope": "91Zr", "quadrupole_coupling_size_MHz": 21.2, "highest_NQR_line_MHz": 6.2}, "Zr2": {"Vzz_1e21_V_per_m2": 11.3, "asymmetry": 0.54, "isotope": "91Zr", "quadrupole_coupling_size_MHz": 47.9, "highest_NQR_line_MHz": 13.7}, "Zr3": {"Vzz_1e21_V_per_m2": 7.03, "asymmetry": 0.1, "isotope": "91Zr", "quadrupole_coupling_size_MHz": 29.9, "highest_NQR_line_MHz": 8.96}, "Zr4": {"Vzz_1e21_V_per_m2": 6.76, "asymmetry": 0.93, "isotope": "91Zr", "quadrupole_coupling_size_MHz": 28.8, "highest_NQR_line_MHz": 7.7}, "C1": {"Vzz_1e21_V_per_m2": 0.22, "asymmetry": 0.1}, "C2": {"Vzz_1e21_V_per_m2": -1.29, "asymmetry": 0.19}, "Sb": {"Vzz_1e21_V_per_m2": -6.06, "asymmetry": 0.63, "Vzz_axis": "along a", "isotope": "121Sb", "quadrupole_coupling_size_MHz": 79.6, "highest_NQR_line_MHz": 22.4}}}, "structure": {"cell": {"a": 3.461, "b": 11.256, "c": 17.82}, "sites": [["Zr", "4a", 0, 0, 0], ["Zr", "4c", 0, 0.1376, 0.25], ["Zr", "8f", 0, 0.2748, 0.5764], ["Zr", "8f", 0, 0.4643, 0.1458], ["C", "8f", 0, 0.0898, 0.1214], ["C", "8f", 0, 0.3604, 0.0389], ["Sb", "4c", 0, 0.8369, 0.25]], "relaxed_in": "r²SCAN", "starting_structure": "a calculated one from the Alexandria database"}, "ground_state": {"method": "r²SCAN", "program": "dft", "energy_above_hull_meV_per_atom": 10, "magnetic_order": "none"}, "notes_on_the_results": {"notes": ["By Löwdin's projections, Sb's p orbital along the axis of Vzz holds 1.25 electrons, and the two across it 1.27 each on average. These counts move charge from anions to cations, so they compare only between sites with like neighbours, and to about 0.03 electron. In our tests an imbalance of under 0.2 electron followed the gradient poorly.", "At Zr1, Zr2, Zr3, Zr4, C1 and C2, a coarser mesh of k-points may change the gradient by up to a quarter, or by 0.04 × 10²¹ V/m² where it is small.", "Where the asymmetry is near 1, Vzz's sign and axis say little."]}, "run_times": {"this_property": ["r²SCAN single point with electric field gradients, 2 runs (22 atoms): 20 s (300 k-points) and 22 s (588 k-points) on 16 vCPUs (AMD EPYC).", "r²SCAN single point (22 atoms, 300 k-points): 35 s on 16 vCPUs (AMD EPYC).", "Together these used 21 vCPU-minutes."]}}